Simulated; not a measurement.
{"formula": "La2AlGe2", "space_group": "C2/c", "property": "magnetic ordering temperature, exchange couplings and magnons", "method": {"name": "r²SCAN linear response, with a classical Monte Carlo", "program": "The DFT code and UppASD 6.0.2"}, "notes": ["The spins are turned slightly, with all the electrons free to relax, and the energy is mapped on E = −Σ J e·e over pairs of unit vectors, so a positive J favours parallel spins.", "The model leaves out anisotropy, which can hold a collinear order against a small gain.", "The Curie–Weiss temperature is much rougher than an ordering temperature, and can have the wrong sign where couplings compete.", "A coupling's neighbours are the number of such pairs that an atom of its first site has, on average."], "caution": "Some of these results are doubtful; see the notes after them.", "structure": {"cell": {"a": 10.604, "b": 5.965, "c": 8.025, "beta": 104.54}, "sites": [["La", "8f", 0.1468, 0.1268, 0.1472], ["Al", "4e", 0, 0.6448, 0.25], ["Ge", "8f", 0.1329, 0.3733, 0.4975]], "relaxed_in": "r²SCAN", "starting_structure": "a calculated one, made by putting other elements into a structure from the Materials Project or the Crystallography Open Database and relaxing it with the learned potential PET-OMat"}, "values": {"curie_temperature_K": null, "mean_field_temperature_K": null, "curie_weiss_temperature_K": 112, "model_keeps_the_order": false, "magnon_bandwidth_meV": null, "mean_spins_with_what_they_induce_μB": {"La": 0.32}, "chief_couplings": [{"pair": "La–La", "distance_Å": 3.72, "neighbours": 1, "J_meV": 4.54}, {"pair": "La–La", "distance_Å": 3.82, "neighbours": 2, "J_meV": 6.0}, {"pair": "La–La", "distance_Å": 3.87, "neighbours": 1, "J_meV": 0.8}, {"pair": "La–La", "distance_Å": 3.89, "neighbours": 1, "J_meV": 2.11}, {"pair": "La–La", "distance_Å": 4.29, "neighbours": 2, "J_meV": 0.93}, {"pair": "La–La", "distance_Å": 5.76, "neighbours": 1, "J_meV": 1.26}, {"pair": "La–La", "distance_Å": 5.97, "neighbours": 2, "J_meV": 1.16}, {"pair": "La–La", "distance_Å": 5.97, "neighbours": 2, "J_meV": 0.79}, {"pair": "La–La", "distance_Å": 6.08, "neighbours": 2, "J_meV": 0.75}, {"pair": "La–La", "distance_Å": 6.08, "neighbours": 2, "J_meV": 0.2}]}, "ground_state": {"method": "r²SCAN", "program": "dft", "energy_above_hull_meV_per_atom": 58, "magnetic_order": "ferromagnetic"}, "notes_on_the_results": {"notes": ["No d or f shell in it has a moment of over 0.25 μB, so the model takes the atoms with the largest moments for its spins. Such moments needn't act as rigid spins, so its temperatures may be far off.", "In this calculation it is a metal.", "All of one atom's couplings add up to: La +28.9 meV. The model fades them out between 12 and 24 Å, and each sum is of the faded ones, though the chief couplings are given whole.", "Cooled in UppASD, the model ends in a spiral with a period of about 31 Å, 0.34 meV per spin below this order. That gain is 2.3% of the cooled state's energy. In that state the La–La pairs at 4.29 Å that are parallel in this order have a mean cosine of +0.71, and the La–La pairs at 7.55 Å that are parallel in this order have a mean cosine of +0.26.", "In a classical Monte Carlo (UppASD) the cooled state orders at 82 K, against 114 K in mean field. Since that state isn't the collinear order that was calculated, neither of its temperatures is given as a value. Couplings from small turns may not hold so far from the calculated order, so they suggest only that turning some spins would lower it. Moments this small change their size as they turn, which the model leaves out, so the temperatures may be wrong by a factor of two or more.", "The response is on a k-mesh of 405 points, with a smearing of 0.1 eV.", "A metal's distant couplings converge slowly. In our test on 142 metals of up to 16 atoms, by the force theorem, a k-mesh 1.5 times as fine, with the couplings faded out by 36 Å, changed the mean-field temperature by a median 1%. It changed those stiffnesses and magnon speeds that we would give as values by a median 3%, and one in ten by over 14%, and it reversed the order's stability against small turns in 9 of the metals.", "The remaining notes are on the crystal's structure and ground state.", "Learned potentials relaxed some other structures of this formula and put them higher, and DFT didn't calculate them, so one may still be lower.", "DFT often gives a metal weak moments that the real one lacks, so this one's may not be real."]}, "run_times": {"this_property": ["r²SCAN single point (10 atoms, 72 k-points, spin-polarised, light settings): 21 s on 4 vCPUs (AMD EPYC).", "r²SCAN single point with exchange couplings (10 atoms, 405 k-points, spin-polarised): 7.7 min on 16 vCPUs (Intel Xeon).", "UppASD, classical Heisenberg Monte Carlo temperature scan with the model's ground state (4 spins and 1,884 couplings per cell, supercells of some thousands of spins): 7.3 min on 2 vCPUs (AMD EPYC).", "Together these used 2.3 vCPU-hours."]}}